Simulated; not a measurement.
{"formula": "YbNiAl2", "space_group": "Cmcm", "property": "plasma frequency and Fermi velocity", "method": {"name": "r²SCAN", "program": "The DFT code and BoltzTraP2 26.3.1", "known_error": "In our tests on 28 metals, its plasma frequencies missed the measured ones by 13% in the median and were mostly too high, most of all in the magnets Fe and FeSn, at 1.7 and 2.6 times the measured."}, "notes": ["BoltzTraP2 interpolated the bands from 2240 irreducible k-points. The sums over the Fermi surface are at 300 K, without spin–orbit coupling. The plasma frequency is Drude's, unscreened. All electrons are taken to have one mean free path λ, which isn't calculated. Correlations that make electrons heavier are left out.", "These are the figures of the magnetic order that is given, and can change much with that order.", "The remaining notes are on the crystal's structure and ground state.", "r²SCAN binds trivalent Yb too weakly, by about 0.6 eV for each Yb atom beyond its usual error, and divalent YbCl₂ by 0.4, in our tests against measurement. It also puts Yb's filled 4f levels too high, which narrows the gap of a compound of divalent Yb or closes it."], "caution": "The crystal's structure or ground state is in some doubt; see the notes after the results.", "values": {"plasma_frequency_eV": 3.01, "rms_fermi_velocity_1e5_m_per_s": 2.1, "resistivity_times_mean_free_path_1e-16_ohm_m2": 14.7, "lowest_plasma_frequency_eV": 2.65, "highest_plasma_frequency_eV": 3.38, "resistivity_times_mean_free_path_along_best_axis_1e-16_ohm_m2": 11.7, "resistivity_times_mean_free_path_along_worst_axis_1e-16_ohm_m2": 18.9}, "structure": {"cell": {"a": 4.012, "b": 10.07, "c": 6.962}, "sites": [["Yb", "4c", 0, 0.0556, 0.25], ["Ni", "4c", 0, 0.7817, 0.25], ["Al", "8f", 0, 0.3375, 0.0558]], "relaxed_in": "r²SCAN", "starting_structure": "a measured one from the Crystallography Open Database"}, "ground_state": {"method": "r²SCAN", "program": "dft", "energy_above_hull_meV_per_atom": 0, "magnetic_order": "antiferromagnetic", "kind_of_order_is_decided_in_this_method": false}, "notes_on_the_results": {"notes": ["The plasma frequency is 3.38 eV along a, 2.94 along c and 2.65 along b, with a root mean square of 3.01. On their own k-mesh, these sums have 1.38 states per eV and atom at the Fermi level.", "The resistivity times λ is 11.7 × 10⁻¹⁶ Ω m² along a, 15.3 along c and 18.9 along b, with a harmonic mean of 14.7.", "The remaining notes are on the crystal's structure and ground state.", "The magnetic order is undecided, since the lowest states are too close to rank with confidence. DFT often gives a metal weak moments that the real one lacks, so this one's may not be real.", "Spin–orbit coupling takes the ground state's density of states at the Fermi level from 1.26 to 2.29 per eV per atom. So large a change may come from a sharp peak, and is then unreliable.", "Spin–orbit coupling takes the ground state's largest spin moment from 0.29 to 0.17 μB."]}, "run_times": {"this_property": ["r²SCAN single point with band energies, 18 runs (16 atoms, 320 k-points, spin-polarised): from 10 min (bands at 60 k-points) to 13 min (bands at 320 k-points) on 16 vCPUs (AMD EPYC), summing to 3.4 h.", "BoltzTraP2, band interpolation and Boltzmann transport, 5 runs (16 atoms, 38 bands): from 7 s (60 irreducible k-points) to 47 s (2,240 irreducible k-points) on 4 vCPUs (AMD EPYC), summing to 1.7 min.", "Together these used 54 vCPU-hours."]}}